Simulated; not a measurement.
{"formula": "YRh4Si2", "space_group": "Pnma", "property": "electric field gradients and quadrupole couplings", "method": {"name": "r²SCAN", "program": "dft", "known_error": "In our tests on 74 crystals, 83 quadrupole couplings of various elements lay typically 10% from the measured ones, and within 25% four times in five, though small ones can be far off."}, "notes": ["The gradients are for atoms at rest. Vzz is the tensor's principal value of largest size. A site's number counts its element's sites in the structure's order."], "caution": "Some of these results are doubtful; see the notes after them.", "values": {"sites": {"Y": {"Vzz_1e21_V_per_m2": 1.84, "asymmetry": 0.43}, "Rh1": {"Vzz_1e21_V_per_m2": 3.89, "asymmetry": 0.55, "Vzz_axis": "at 80° to its shortest bond (to Si)"}, "Rh2": {"Vzz_1e21_V_per_m2": -3.85, "asymmetry": 0.47, "Vzz_axis": "at 80° to its shortest bond (to Si)"}, "Rh3": {"Vzz_1e21_V_per_m2": 3.37, "asymmetry": 0.97}, "Rh4": {"Vzz_1e21_V_per_m2": -1.48, "asymmetry": 0.77, "Vzz_axis": "along b"}, "Si1": {"Vzz_1e21_V_per_m2": -1.81, "asymmetry": 0.94}, "Si2": {"Vzz_1e21_V_per_m2": 1.75, "asymmetry": 0.7}}}, "structure": {"cell": {"a": 11.206, "b": 4.091, "c": 9.035}, "sites": [["Y", "4c", 0.1757, 0.25, 0.1492], ["Rh", "4c", -0.0002, 0.25, 0.8852], ["Rh", "4c", 0.1544, 0.25, 0.4933], ["Rh", "4c", 0.2308, 0.25, 0.8185], ["Rh", "4c", 0.4411, 0.25, 0.1734], ["Si", "4c", 0.3637, 0.25, 0.412], ["Si", "4c", 0.442, 0.25, 0.8841]], "relaxed_in": "r²SCAN", "starting_structure": "a calculated one from the Materials Cloud three-dimensional crystals database, as copied in the data set Massive Atomic Diversity"}, "ground_state": {"method": "r²SCAN", "program": "dft", "energy_above_hull_meV_per_atom": 8, "magnetic_order": "none"}, "notes_on_the_results": {"notes": ["By Löwdin's projections, Rh1's d orbitals hold 8.42 electrons, and dxy + dx²−y² − (dxz + dyz)/2 − dz² is −0.09, with z along the axis of Vzz; Rh2's d orbitals hold 8.41 electrons, and dxy + dx²−y² − (dxz + dyz)/2 − dz² is −0.13, with z along the axis of Vzz; Rh3's d orbitals hold 8.45 electrons, and dxy + dx²−y² − (dxz + dyz)/2 − dz² is −0.11, with z along the axis of Vzz. These counts move charge from anions to cations, so they compare only between sites with like neighbours, and to about 0.03 electron. A positive imbalance makes Vzz more positive, but uneven p orbitals, which aren't counted, often outweigh it.", "At Y, Si1 and Si2, a coarser mesh of k-points may change the gradient by up to a quarter, or by 0.04 × 10²¹ V/m² where it is small.", "Where the asymmetry is near 1, Vzz's sign and axis say little."]}, "run_times": {"this_property": ["r²SCAN single point with electric field gradients, 2 runs (28 atoms): 27 s (120 k-points) and 34 s (264 k-points) on 16 vCPUs (AMD EPYC).", "r²SCAN single point (28 atoms, 216 k-points): 45 s on 16 vCPUs (AMD EPYC).", "Together these used 28 vCPU-minutes."]}}